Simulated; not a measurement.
{"formula": "RbTl(SO4)2", "space_group": "R32", "property": "Seebeck coefficient against doping and temperature", "of": {"carriers": "holes"}, "method": {"name": "Boltzmann equation at a constant relaxation time, on HSE06's bands with spin–orbit coupling, as our own script fitted them to its levels and r²SCAN's", "program": "The DFT code and BoltzTraP2 26.3.1", "known_error": "In our only tests with gaps over 1 eV in r²SCAN, on three oxides and TiCoSb, whose gaps reach 2.2 eV, it fell short of all 14 measured coefficients, typically by a third. Our checks add no k-points between the lines that a note describes, so a value can occasionally be off by several times what they show, above all where many bands cross near an edge, as in a supercell."}, "notes": ["Each mass is that of one parabolic band with as many holes and the same conductivity or Seebeck coefficient.", "The values without an axis are for grains of all orientations side by side.", "While one sign of carrier conducts, the coefficient depends on how the relaxation time changes with energy, and not on its length. The second set of values has scattering in proportion to the density of states, which in doped crystals missed measurements by more, nearly always falling short, and sometimes had the wrong sign.", "Doping only moves the Fermi level in the static crystal's bands, which is crude at 10²¹ per cm³. Phonon drag and polarons are left out, and whether the crystal can be so doped or so heated isn't calculated.", "The remaining notes are on the crystal's structure and ground state.", "A real form can lie above another if it is made at high pressure or temperature. DFT can also misrank two forms, as r²SCAN puts rutile above anatase, and hcp Co above bcc.", "The gap in r²SCAN is typically 20 to 30% too narrow, by our tests."], "caution": "Some of these results are doubtful; see the notes after them.", "structure": {"cell": {"a": 4.903, "c": 25.857}, "sites": [["Rb", "3a", 0, 0, 0], ["Tl", "3b", 0, 0, 0.5], ["S", "6c", 0, 0, 0.2415], ["O", "6c", 0, 0, 0.2976], ["O", "18f", 0.0052, 0.7159, 0.2219]], "relaxed_in": "r²SCAN", "starting_structure": "a calculated one from the Materials Project"}, "values": {"net_doping_per_cm3": [1e+18, 1e+19, 1e+20, 1e+21], "seebeck_coefficient_microvolt_per_K": {"300 K": [688, 490, 297, 128], "600 K": [782, 583, 386, 195], "900 K": [829, 630, 432, 237]}, "seebeck_coefficient_with_scattering_by_density_of_states_microvolt_per_K": {"300 K": [603, 405, 215, 64], "600 K": [712, 514, 317, 131], "900 K": [776, 578, 380, 189]}, "seebeck_coefficient_by_axis_microvolt_per_K": {"a": {"300 K": [698, 500, 306, 138], "600 K": [795, 597, 399, 208], "900 K": [843, 645, 447, 252]}, "c": {"300 K": [676, 478, 285, 113], "600 K": [760, 562, 364, 171], "900 K": [801, 603, 404, 207]}}, "conductivity_over_relaxation_time_1e18_per_ohm_m_s": {"300 K": [0.0075, 0.075, 0.73, 6.2], "600 K": [0.0049, 0.049, 0.48, 4.3], "900 K": [0.0034, 0.034, 0.33, 3.1]}, "conductivity_over_relaxation_time_by_axis_1e18_per_ohm_m_s": {"a": {"300 K": [0.0063, 0.063, 0.62, 5.5], "600 K": [0.0045, 0.045, 0.44, 4.0], "900 K": [0.0033, 0.033, 0.33, 3.1]}, "c": {"300 K": [0.01, 0.1, 0.97, 7.6], "600 K": [0.0057, 0.056, 0.55, 4.7], "900 K": [0.0035, 0.035, 0.34, 3.1]}}, "fermi_level_below_the_valence_band_top_eV": {"300 K": [-0.14, -0.08, -0.02, 0.06], "600 K": [-0.35, -0.23, -0.11, 0.02], "900 K": [-0.59, -0.41, -0.23, -0.05]}, "conductivity_mass_in_electron_masses": {"300 K": [3.7, 3.7, 3.8, 4.6], "600 K": [5.8, 5.8, 5.9, 6.6], "900 K": [8.4, 8.4, 8.5, 9.2]}, "seebeck_mass_in_electron_masses": {"300 K": [4.5, 4.5, 4.6, 4.9], "600 K": [4.7, 4.7, 4.7, 4.6], "900 K": [4.5, 4.5, 4.5, 4.4]}, "highest_power_factor_over_relaxation_time_1e10_W_per_m_K2_s": {"300 K": 10, "600 K": 16, "900 K": 17}, "doping_at_that_power_factor_per_cm3": {"300 K": 7e+20, "600 K": 1e+21, "900 K": 1e+21}, "seebeck_coefficient_at_that_power_factor_microvolt_per_K": {"300 K": 153, "600 K": 195, "900 K": 237}, "gap_of_these_bands_eV": 3.9}, "ground_state": {"method": "r²SCAN", "program": "dft", "energy_above_hull_meV_per_atom": 13, "magnetic_order": "none"}, "notes_on_the_results": {"notes": ["The bands are r²SCAN's, corrected by a fit to HSE06's own levels at 42 k-points. Near the edges the fit misses a point that is left out of it by about 1 meV, on average.", "The bands have a gap of 3.90 eV, against a gap of 2.73 eV in r²SCAN with spin–orbit coupling.", "Within 0.3 eV of their top, the valence bands have maxima at a point near k = (0, 0, 0.54) (2 valleys, in one spin–orbit branch), at a point near k = (0, 0, 0.54) (2 valleys, in one spin–orbit branch, 0.02 eV lower) and at the zone-boundary point k = (0, 0, 1.5) (one valley, 0.12 eV lower). Here k is in the reciprocal axes of the conventional cell. Valleys with a barrier of under 15 meV between them count as one. Where the coupling parts the spins, a valley that is named for a point may lie beside it. Where two bands cross, the interpolation can make the crossing look like a valley.", "The sums count the calculated bands' states within 1.2 eV of the band edges, with BoltzTraP2's limit on the Fermi function's argument (fd._FD_XMAX) set to 60. For the second set, our script finds the mean squared velocity at each energy in bins of 0.005 meV, on up to eight randomly shifted k-meshes.", "BoltzTraP2 interpolated the bands from 157 k-points that symmetry leaves distinct, and misses further points near the edges by about 2 meV. The crystal's lattice planes lie up to 8.6 Å apart, so each k-point near a band edge was put on a line of 16 across the zone, at right angles to those planes. As a check, the sums were repeated with lines of half as many, and with a Fourier series that is smoother from one line to the next, each time with other random shifts. That changes the given tables of Seebeck coefficients and conductivities by 5% or less, with a coefficient's size taken as at least 86 μV/K and at most 500.", "The highest power factor is sought among the dopings of 10¹⁷ to 10²¹ per cm³ that give the coefficient the carriers' own sign, and leave the Fermi level within 0.5 eV of the gap. At 600 and 900 K it is still rising at one of those limits.", "The remaining notes are on the crystal's structure and ground state.", "The crystal lies 13 meV per atom above another structure of this formula, one from OQMD in space group C2."]}, "run_times": {"this_property": ["r²SCAN+SOC single point with band energies, 3 runs (12 atoms, 50 k-points): from 10 s (bands at 8 k-points) to 33 s (bands at 35 k-points) on 16 vCPUs (Intel Xeon), summing to 60 s.", "r²SCAN+SOC single point with band energies (12 atoms, 50 k-points, bands at 3 k-points): 18 s on 4 vCPUs (Intel Xeon).", "Gaussian-process model of a hybrid's correction to the bands, 3 runs: 1 to 2 s each on 4 vCPUs (AMD EPYC), summing to 4 s.", "HSE06+SOC single point with band energies, 2 runs (12 atoms, 32 k-points, light settings): 4.2 min (bands at 15 k-points) and 6.1 min (bands at 19 k-points) on 16 vCPUs (Intel Xeon).", "r²SCAN+SOC single point with band energies (12 atoms, 50 k-points, bands at 115 k-points): 52 s on 16 vCPUs (Intel Xeon).", "BoltzTraP2, band interpolation and Boltzmann transport, 3 runs (12 atoms, 14 bands): from 32 s (157 irreducible k-points) to 39 s (93 irreducible k-points) on 4 vCPUs (AMD EPYC), summing to 1.7 min.", "BoltzTraP2, band interpolation and search for valleys (12 atoms, 14 bands, 48 irreducible k-points): 5 s on 4 vCPUs (AMD EPYC).", "Together these used 3.4 vCPU-hours."]}}